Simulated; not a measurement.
{"formula": "Y6IrSe5", "space_group": "C2/m", "property": "plasma frequency and Fermi velocity", "method": {"name": "r²SCAN", "program": "The DFT code and BoltzTraP2 26.3.1", "known_error": "In our tests on 28 metals, its plasma frequencies missed the measured ones by 13% in the median and were mostly too high, most of all in the magnets Fe and FeSn, at 1.7 and 2.6 times the measured."}, "notes": ["BoltzTraP2 interpolated the bands from 1550 irreducible k-points. The sums over the Fermi surface are at 300 K, without spin–orbit coupling. The plasma frequency is Drude's, unscreened. All electrons are taken to have one mean free path λ, which isn't calculated. Correlations that make electrons heavier are left out."], "structure": {"cell": {"a": 7.15, "b": 12.378, "c": 7.123, "beta": 109.76}, "sites": [["Y", "4i", 0.2321, 0, 0.7621], ["Y", "8j", 0.2316, 0.1555, 0.233], ["Ir", "2a", 0, 0, 0], ["Se", "2d", 0, 0.5, 0.5], ["Se", "4g", 0, 0.3346, 0], ["Se", "4h", 0, 0.1763, 0.5]], "relaxed_in": "r²SCAN", "starting_structure": "a calculated one from the Alexandria database"}, "values": {"plasma_frequency_eV": 1.98, "rms_fermi_velocity_1e5_m_per_s": 2.54, "resistivity_times_mean_free_path_1e-16_ohm_m2": 33.6, "lowest_plasma_frequency_eV": 1.58, "highest_plasma_frequency_eV": 2.17, "resistivity_times_mean_free_path_along_best_axis_1e-16_ohm_m2": 27.5, "resistivity_times_mean_free_path_along_worst_axis_1e-16_ohm_m2": 50.4}, "ground_state": {"method": "r²SCAN", "program": "dft", "energy_above_hull_meV_per_atom": 0, "magnetic_order": "none"}, "notes_on_the_results": {"notes": ["The plasma frequency is 2.17 eV at 13° from [101], 2.13 along b and 1.58 at 13° from [10−1], with a root mean square of 1.98. On their own k-mesh, these sums have 0.57 states per eV and atom at the Fermi level.", "The resistivity times λ is 27.5 × 10⁻¹⁶ Ω m² at 10° from [101], 30.3 along b and 50.4 at 10° from [10−1], with a harmonic mean of 33.6."]}, "run_times": {"this_property": ["r²SCAN single point with band energies, 7 runs (12 atoms, 180 k-points): from 13 s (bands at 88 k-points) to 63 s (bands at 1,550 k-points) on 16 vCPUs (AMD EPYC), summing to 3.6 min.", "BoltzTraP2, band interpolation and Boltzmann transport, 4 runs (12 atoms, 5 bands): from 3 s (88 irreducible k-points) to 12 s (1,550 irreducible k-points) on 4 vCPUs (AMD EPYC), summing to 21 s.", "Together these used 59 vCPU-minutes."]}}